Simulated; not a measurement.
{"formula": "Sr2Nb2O7", "space_group": "Cmcm", "property": "refractive index and optical absorption", "method": {"name": "r²SCAN by independent particles, moved to HSE06's gap, without excitons, local fields, phonons or spin–orbit coupling", "program": "dft", "known_error": "In our tests on 54 crystals with direct gaps over 1.2 eV, it missed the refractive index measured below the gap by 3% on average, while Abbe numbers were about a quarter too high, and absorption near the edge was often only half the measured."}, "notes": ["The onsets share the error of HSE06's gap. In our tests on 25 oxides of early transition metals to which it gave 2 to 4 eV, HSE06 missed the measured gap, mostly an edge of absorption, by 0.4 eV on average, and was usually too wide.", "The remaining notes are on the crystal's structure and ground state.", "The gap in r²SCAN is typically 20 to 30% too narrow, by our tests."], "values": {"refractive_index_at_long_wavelengths": 2.08, "electronic_permittivity": 4.32, "refractive_index_at_589_nm": 2.14, "refractive_index_at_589_nm_by_polarisation": {"along a": 2.13, "along b": 2.1, "along c": 2.17}, "birefringence_at_long_wavelengths": 0.062, "birefringence_at_589_nm": 0.068, "abbe_number": 25, "onset_of_direct_absorption_at_1_per_μm_eV": 4.45, "onset_above_band_gap_eV": 0.64, "onset_of_direct_absorption_at_10_per_μm_eV": 4.88, "direct_absorption_at_589_nm_per_μm": 0, "efficiency_of_an_ideal_solar_cell_0.5_μm_thick_by_direct_absorption_percent": 0.0}, "measured": ["Measured on Sr2Nb2O7 (Cmc21): refractive index 2.16 (at 589 nm, middle principal value).", "Measured on Sr2Nb2O7 (Cmc21): refractive index 2.06 (at 589 nm, least principal value).", "Measured on Sr2Nb2O7 (Cmc21): refractive index 2.17 (at 589 nm, greatest principal value)."], "structure": {"cell": {"a": 3.968, "b": 27.192, "c": 5.706}, "sites": [["Sr", "4c", 0, 0.2881, 0.25], ["Sr", "4c", 0, 0.5528, 0.25], ["Nb", "4c", 0, 0.1608, 0.25], ["Nb", "4c", 0, 0.9444, 0.25], ["O", "4a", 0, 0, 0], ["O", "4c", 0, 0.4528, 0.25], ["O", "4c", 0, 0.6504, 0.25], ["O", "8f", 0, 0.0997, 0.0071], ["O", "8f", 0, 0.2072, 0.0117]], "relaxed_in": "r²SCAN", "starting_structure": "a guess, made by putting other elements into another crystal's structure, and relaxing or resizing it with learned potentials"}, "ground_state": {"method": "r²SCAN", "program": "dft", "energy_above_hull_meV_per_atom": 6, "magnetic_order": "none"}, "notes_on_the_results": {"notes": ["Every transition is moved up by 0.98 eV, which makes the least direct gap 3.82 eV, as in HSE06. That is also its band gap, to within 0.02 eV.", "The transition across r²SCAN's least direct gap, at Γ, is weak: its Kane energy 2|p|²/m is 0.01 eV, as a mean over polarisations (0.03 along a, 0.00 along b and 0.00 along c). The first transition at that point whose mean Kane energy is 1 eV or more lies 1.08 eV higher.", "Direct absorption that is under 1 per μm, but can still matter in a thick piece, begins at the least direct gap of 3.82 eV.", "Some polarisation reaches 1 per μm at 4.39 eV, and at 4.78 eV all of them do, a spread of 0.39 eV. By axis, it is first reached at 4.39 eV along a, 4.78 eV along b and 4.44 eV along c.", "Up to 11 eV, the mean ε₂, smoothed, has peaks of 7.4 at 6.4 eV and 4.9 at 9.8 eV.", "The remaining notes are on the crystal's structure and ground state.", "The crystal lies 6 meV per atom above another structure of this formula, in space group Pna2_1."]}, "run_times": {"this_property": ["HSE06 single point with band energies (22 atoms, 48 k-points, bands at 3 k-points): 42 s on 16 vCPUs (AMD EPYC).", "r²SCAN single point with independent-particle optics, 2 runs (22 atoms, 80 k-points): 39 s (1 k-point for the optics, 75 empty bands) and 14 min (106 empty bands) on 4 vCPUs (AMD EPYC).", "Together these used 68 vCPU-minutes."]}}